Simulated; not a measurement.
{"material": "amorphous Ge₂₃Te₄₁S₃₆", "family": "selector and phase-change alloys", "design": {"base": "Te", "second": "Ge", "second_percent": 23, "third": "S", "third_percent": 36, "fourth": null, "fourth_percent": 0}, "nominal_atomic_percent": {"Ge": 23.0, "S": 36.0, "Te": 41.0}, "method": "A learned potential (a NEP) cooled 6 melts of about 100 atoms (starting temperature 1200 K) at 0.7 K/ps, under 0.3 GPa, and another, PET-MAD, annealed them. r²SCAN+rVV10 then relaxed each glass's atoms and volume at 0 K. The melts were cooled under a load, which was chosen to bring six trial glasses near their measured densities. So fast a quench leaves more disorder than a real glass has, and the composition may really crystallise or unmix. VASP then calculated the cells in r²SCAN+rVV10 at one k-point, without spin. A cell counts as relaxed if no force is over 0.15 eV/Å. A learned potential proposes how the ions follow a strain or a field, and directions in which it slides are pinned. That can leave one cell's modulus a fifth too high. The moduli are Voigt's averages, an upper bound. Neighbours are counted within 0.4 Å of the sum of their covalent radii but not across four-membered rings, and their means are over the atoms. The mean bond length averages each kind of bond's median. The formation energy is from the elements' crystals and molecules, whose runs had their own cutoff and k-meshes, with no correction. The electrons' responses are plain r²SCAN's. The spectrum is of independent electrons on a finer mesh, with the empty bands raised by HSE06's shift. Tauc's line is fitted where α is 100,000 to 400,000 per cm. The index is at 1550 nm, from that spectrum alone. The index leaves out the defects' absorption, below the Tauc gap or under 0.25 eV in r²SCAN. A nearly gapless cell's index can be a fifth from the others'.", "check_against_measurements": {"summary": "Against measurements on chalcogenide films and glasses, this method's mean error, and its root-mean-square error in a change, were: density 3% low and 4% (32 cases, and 1 with no value); Young's modulus 14% low and 20% (32 cases); index 7% high and 11% (18 cases); dielectric constant κ 4% high and 24% (8 cases, and 2 with no value); Tauc gap 22% low and 29% (27 cases). Over amorphous materials of all sorts, they were 1% high and 2% for 50 bond lengths, and 1% high and 13% for 53 coordination numbers. Between like materials the Tauc gap did no better than predicting no change. There were too few cases to judge dielectric constant κ. No formation energy or thermal conductivity was compared.", "properties": {"density": {"bar": "met", "least_change_taken_as_resolved": "10%"}, "Young's modulus": {"bar": "missed, with an error in a change of 20%, against a bar of 13% and 44% for predicting no change", "least_change_taken_as_resolved": "22%"}, "refractive index": {"bar": "missed, with an error in a change of 11%, against a bar of 3.5% and 22% for predicting no change", "least_change_taken_as_resolved": "13%"}, "mean bond length": {"bar": "missed, with an error in a change of 2.7% among films, against a bar of 2% and 22% for predicting no change", "least_change_taken_as_resolved": "4%"}, "mean coordination number": {"bar": "missed, with an error in a change of 13% (15% among films), against a bar of 10% and 69% for predicting no change", "least_change_taken_as_resolved": "17%"}}, "failed": {"Tauc gap, between like materials": "an error in a change of 29%, against a bar of 9% and 24% for predicting no change"}}, "remarks": ["Tauc's line is fitted to the cells' mean r²SCAN spectrum of independent electrons, raised by that much, where α is 100,000 to 400,000 cm⁻¹."], "caution": "Some of these results are doubtful; see the notes after them.", "density_g_per_cm3": {"mean": 4.226, "standard_error": 0.012, "cells": 6}, "youngs_modulus_gpa": {"mean": 19.153, "standard_error": 0.881, "cells": 6}, "refractive_index": {"mean": 3.224, "standard_error": 0.08, "cells": 4}, "static_dielectric_constant": {"mean": 14.416, "standard_error": 0.8, "cells": 2}, "tauc_gap_ev": {"mean": 0.843, "standard_error": 0.083, "cells": 4}, "mean_coordination": {"mean": 2.49, "standard_error": 0.004, "cells": 6}, "mean_bond_length_angstrom": {"mean": 2.449, "standard_error": 0.001, "cells": 6}, "formation_energy_ev_per_atom": {"mean": -0.111, "standard_error": 0.004, "cells": 6}, "reuss_lower_bound_on_youngs_modulus_gpa": 17.154, "neighbours": {"Ge": {"S": {"number": 3.036, "median_distance_angstrom": 2.242}, "Te": {"number": 0.87, "median_distance_angstrom": 2.61}}, "S": {"Ge": {"number": 1.94, "median_distance_angstrom": 2.242}, "Te": {"number": 0.056, "median_distance_angstrom": 2.445}}, "Te": {"Ge": {"number": 0.488, "median_distance_angstrom": 2.61}, "S": {"number": 0.049, "median_distance_angstrom": 2.445}, "Te": {"number": 1.585, "median_distance_angstrom": 2.794}}}, "spectrum": {"note": "Near and below the gap it includes the defect states that so fast a quench leaves.", "photon_energy_ev": [0.3, 0.8, 1.3, 1.8, 2.3, 2.8, 3.3, 3.8], "epsilon_2": [0.0, 0.08, 2.421, 5.213, 7.138, 8.291, 8.359, 7.64]}, "notes_on_the_results": {"known_limit": "A later test found that the cells of amorphous Ge₂₃Te₄₁S₃₆ have partly unmixed. On average, Te is 67% of the atoms in a cell's richer half and 20% in the other, where a random mix would give about 49% and 33%. The means over the cells may therefore depend on their size, and needn't be a uniform film's. ", "remarks": ["Cell 1 gave no response to a field. Its Born charges missed their sum rule by over 0.1 e an atom, as a stalled run's can, and it is left out.", "Cell 4 gave no response to a field. The electrons didn't reach self-consistency.", "HSE06's highest filled and lowest empty levels at Γ, which may be a defect's, lie 0.92, 1.10, 1.16, 0.92 eV apart in the cells. It puts the six levels on each side of the gap 0.42 eV further apart, on average, than r²SCAN does.", "The cells' own indices are 3.407, 3.142, 3.046, 3.290, and those cells' mean density is 4.236 g/cm³."]}, "run_times": ["melt and quench on a learned NEP in LAMMPS, and an anneal on PET-MAD-S 1.6, 6 runs (100 atoms): 942 to 2,026 s each on 4 vCPUs (AMD EPYC).", "r²SCAN+rVV10 relaxation in VASP, 6 runs (100 atoms): 963 to 1,762 s each on 16 vCPUs (AMD EPYC, Intel Xeon).", "r²SCAN response to a field in VASP, 3 runs (100 atoms): 3,337 to 8,809 s each on 16 vCPUs (AMD EPYC).", "r²SCAN+rVV10 elastic constants in VASP, 6 runs (100 atoms): 869 to 1,683 s each on 16 vCPUs (AMD EPYC, Intel Xeon).", "HSE06 levels in VASP, 4 runs (100 atoms): 149 to 265 s each on 16 vCPUs (AMD EPYC).", "r²SCAN optical spectrum in VASP, 4 runs (100 atoms): 633 to 903 s each on 16 vCPUs (AMD EPYC).", "r²SCAN+rVV10 force constants in VASP, 2 runs (100 atoms): 639 to 1,025 s each on 16 vCPUs (AMD EPYC, Intel Xeon).", "r²SCAN response to a field in VASP, with no result: 5,976 s on 16 vCPUs (Intel Xeon)."]}